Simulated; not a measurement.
{"material": "amorphous Fe₆₁B₂₄Si₁₅", "nominal_atomic_percent": {"B": 24.0, "Fe": 61.0, "Si": 15.0}, "how_its_cells_were_made": "The learned potential PET-OMat-S 1.0 cooled 4 melts of about 100 atoms (starting temperature 2400 to 2600 K) at 65 to 73 K/ps, with its pressure corrected to DFT's, to 45% of their starting temperature, and then to 300 K in a few ps. VASP, in r²SCAN at one k-point, with collinear spin from a ferromagnetic start, then relaxed each glass's atoms and volume at 0 K. So fast a quench leaves more disorder than a real glass has, and the composition may really crystallise or unmix.", "cell": "Number 3 of 4. One cell's values scatter about the glass's.", "atoms_in_the_cell": {"B": 24, "Fe": 61, "Si": 15}, "structure": {"method": "A learned potential's quench, relaxed in r²SCAN by VASP.", "cubic_cell_side_angstrom": 10.093, "positions_angstrom": {"B": [[9.6, 7.97, 4.57], [6.0, 2.04, 9.07], [6.7, 2.9, 7.6], [9.3, 9.91, 7.98], [6.95, 0.81, 9.95], [8.4, 6.34, 1.09], [8.49, 2.72, 7.77], [9.64, 3.61, 6.82], [3.49, 3.25, 7.32], [7.86, 2.87, 1.81], [2.04, 6.91, 6.36], [4.99, 1.15, 2.95], [2.61, 9.36, 2.23], [8.76, 6.37, 7.84], [8.58, 0.7, 4.08], [4.1, 8.57, 9.28], [4.23, 9.64, 2.62], [3.5, 3.76, 1.77], [5.43, 5.95, 0.49], [3.56, 4.71, 8.24], [8.25, 9.83, 9.51], [9.6, 2.44, 1.07], [7.5, 3.73, 3.32], [5.0, 4.18, 1.03]], "Fe": [[5.89, 2.18, 1.1], [8.31, 0.8, 1.45], [5.3, 3.47, 2.97], [4.55, 6.62, 8.83], [7.71, 3.12, 9.74], [8.39, 8.37, 0.91], [2.65, 4.79, 6.07], [0.49, 0.99, 4.58], [7.38, 0.8, 7.84], [2.02, 6.02, 8.17], [0.95, 6.39, 4.64], [3.35, 1.49, 1.7], [9.79, 6.85, 9.64], [5.39, 9.78, 4.39], [5.23, 8.9, 7.5], [2.79, 8.53, 7.67], [9.19, 9.59, 5.85], [1.56, 3.46, 8.14], [8.44, 6.95, 5.78], [5.2, 4.46, 6.87], [2.39, 1.97, 6.06], [4.17, 6.64, 6.54], [9.04, 6.69, 2.98], [3.7, 2.77, 9.73], [4.89, 0.36, 9.61], [1.27, 8.71, 3.91], [6.13, 9.75, 1.74], [8.1, 8.29, 8.13], [6.58, 7.16, 1.83], [4.58, 5.72, 2.4], [0.24, 1.52, 7.16], [8.54, 2.23, 5.62], [1.12, 8.12, 1.55], [9.32, 1.48, 9.32], [0.99, 0.75, 2.04], [6.19, 8.27, 9.7], [2.71, 4.57, 3.54], [1.5, 3.4, 1.45], [0.78, 3.54, 5.26], [4.37, 2.34, 4.79], [6.53, 3.52, 5.18], [0.33, 7.97, 7.43], [7.75, 4.62, 7.08], [6.79, 5.73, 4.0], [9.47, 4.51, 8.75], [3.28, 8.22, 5.09], [9.27, 4.5, 1.21], [6.93, 4.77, 1.52], [8.82, 4.66, 4.76], [7.36, 6.01, 9.49], [5.6, 4.22, 9.17], [0.28, 9.38, 9.74], [4.88, 1.87, 7.43], [6.93, 1.63, 3.48], [0.23, 5.56, 6.74], [7.5, 8.61, 3.75], [2.67, 9.82, 0.1], [3.37, 5.22, 0.26], [2.97, 0.42, 4.0], [4.09, 7.89, 1.2], [9.4, 2.56, 3.2]], "Si": [[9.5, 9.26, 2.79], [1.54, 9.67, 6.09], [5.15, 7.66, 3.66], [2.14, 7.55, 9.73], [6.38, 1.2, 5.78], [0.45, 4.73, 3.1], [1.94, 2.44, 3.55], [6.48, 6.64, 7.3], [2.81, 0.95, 8.16], [2.67, 6.96, 3.04], [4.63, 4.98, 4.7], [1.11, 5.13, 0.05], [6.95, 8.82, 6.0], [3.98, 0.19, 6.11], [1.38, 1.69, 9.96]]}}, "density": {"method": "The volume that VASP's r²SCAN gave after the learned potential's quench.", "known_error": "Against 31 measured amorphous metals it was 3% high on average, and its root-mean-square error in a change was 9%.", "g_per_cm3": 6.6}}